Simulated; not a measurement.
{"formula": "Li4NiRhO6", "space_group": "C2", "property": "magnetic ground state among collinear orders", "method": {"name": "r²SCAN+U (U = 2.4 eV on Ni)", "program": "dft", "known_error": "On oxides and halides with a U in our tests, it told rightly whether a magnet has a net moment or is an antiferromagnet in 158 of 184, missed measured ordered moments by 0.3 μB on average, and gave an order to 10 of 11 that really have none. Its competing phases and elements may have used any of our builds. Put on one zero, their energies agreed within 0.13 meV per atom in nine of ten, but about one magnetic run in fifty ended in another state."}, "notes": ["The moments are spins alone, and a site's is that within a sphere whose radius is about 0.4 of its atom's shortest bond. That holds only a third to three quarters of a 4d or 5d ion's spin.", "A label such as O1 counts that element's sites, in the structure's order."], "caution": "Some of these results are doubtful; see the notes after them.", "values": {"magnetic_order": "ferromagnetic", "kind_of_order_is_decided_in_this_method": false, "net_moment_μB_per_formula_unit": 1.0, "magnetisation_T": 0.12, "site_moments_μB": {"Ni": -0.24, "Rh": 0.54, "O1": 0.06, "O2": 0.04, "O3": 0.16}, "spin_polarisation_at_fermi_level_percent": -100, "whole_band_gap_of_the_insulating_spin_eV": 1.39, "list_of_orders": [{"order": "parallel spins", "energy_meV_per_magnetic_atom": 0}, {"order": "spins opposed in all of the Ni–Rh pairs at 2.87 Å, all at 2.89 Å and none at 4.97 Å", "energy_meV_per_magnetic_atom": 1.8}, {"order": "spins opposed in all of the Ni–Rh pairs at 2.87 Å, none at 2.89 Å and none at 4.97 Å", "energy_meV_per_magnetic_atom": 6.1}, {"order": "spins opposed in all of the Ni–Rh pairs at 2.87 Å, none at 2.89 Å and all at 4.97 Å", "energy_meV_per_magnetic_atom": 7.5}]}, "structure": {"cell": {"a": 5.016, "b": 8.582, "c": 5, "beta": 109.9}, "sites": [["Li", "2a", 0, 0, 0], ["Li", "2a", 0, 0.3219, 0], ["Li", "2a", 0, 0.6642, 0], ["Li", "2b", 0, 0.1543, 0.5], ["Ni", "2b", 0, 0.8263, 0.5], ["Rh", "2b", 0, 0.489, 0.5], ["O", "4c", 0.2256, 0.6655, 0.7296], ["O", "4c", 0.2606, 0.4792, 0.2687], ["O", "4c", 0.2363, 0.8343, 0.2761]], "relaxed_in": "r²SCAN+U (U = 2.4 eV on Ni)", "starting_structure": "a calculated one from the Open Quantum Materials Database"}, "ground_state": {"method": "r²SCAN+U", "program": "dft", "energy_above_hull_meV_per_atom": 5}, "notes_on_the_results": {"notes": ["By their coarse meshes of k-points, the list's energies can be several meV off.", "The polarisation is averaged over about 0.1 eV, and is negative since it favours the minority spin.", "The magnetic order is undecided, since the lowest states are too close to rank with confidence. One of them has opposed spins and no net moment, and the values are for another.", "This is the lowest state found from 19 collinear starts. The list's distances and energies, per Rh, are from rougher runs with fewer k-points, on one structure close to the final one. With the two compared states relaxed and with the full k-points, the best other state lies 1.8 meV per Rh higher.", "The electrons with a U may settle in several states, and this is the lowest that a search found in this cell.", "It is a half-metal, with its gap in the majority spin.", "The crystal comes out as a metal with its U, which suits insulators: a U favours moments, and an order of charges or orbitals that would open a gap can be missed.", "The ground state leaves out spin–orbit coupling, which is strong on Rh, and can change or remove the moments, and with them the order and any gap."]}}